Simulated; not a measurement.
{"formula": "K2LiSbBr6", "space_group": "R-3", "property": "refractive index and optical absorption", "method": {"name": "r²SCAN+rVV10 by independent particles, moved to HSE06's gap, without excitons, local fields, phonons or spin–orbit coupling", "program": "dft", "known_error": "In our tests on 54 crystals with direct gaps over 1.2 eV, it missed the refractive index measured below the gap by 3% on average, while Abbe numbers were about a quarter too high, and absorption near the edge was often only half the measured."}, "notes": ["If p, d or f levels of Sb form a band edge, spin–orbit coupling mixes them, which can shrink the spread between polarisations.", "The onsets share the error of HSE06's gap. In our tests on 31 oxides and halides of Zn, Cd, Ga, In, Ge, Sn or Sb, HSE06's gap was nearly always narrower than the measured one, by 0.55 eV on average.", "Coordinates of k are in the reciprocal axes of the conventional cell.", "The remaining notes are on the crystal's structure and ground state.", "The gap of a halide in r²SCAN+rVV10 is typically 25 to 35% too narrow, by our tests.", "With spin–orbit coupling a gap in r²SCAN+rVV10 is usually too narrow, so it needn't be nearer the real one than the gap without."], "caution": "Some of these results are doubtful; see the notes after them.", "structure": {"cell": {"a": 7.693, "c": 18.144}, "sites": [["K", "6c", 0, 0, 0.2382], ["Li", "3a", 0, 0, 0], ["Sb", "3b", 0, 0, 0.5], ["Br", "18f", 0.0042, 0.423, 0.7481]], "relaxed_in": "r²SCAN+rVV10", "starting_structure": "a calculated one from the Alexandria database"}, "values": {"refractive_index_at_long_wavelengths": 2.04, "electronic_permittivity": 4.15, "refractive_index_at_589_nm": 2.15, "refractive_index_at_589_nm_by_polarisation": {"across c": 2.16, "along c": 2.14}, "birefringence_at_long_wavelengths": 0.02, "birefringence_at_589_nm": 0.013, "abbe_number": 11, "onset_of_direct_absorption_at_1_per_μm_eV": 3.56, "onset_above_band_gap_eV": 0.2, "onset_of_direct_absorption_at_10_per_μm_eV": 3.69, "direct_absorption_at_589_nm_per_μm": 0, "efficiency_of_an_ideal_solar_cell_0.5_μm_thick_by_direct_absorption_percent": 0.9}, "ground_state": {"method": "r²SCAN+rVV10", "program": "dft", "energy_above_hull_meV_per_atom": 30, "magnetic_order": "none"}, "notes_on_the_results": {"notes": ["Every transition is moved up by 0.44 eV, which makes the least direct gap 3.56 eV, as in HSE06. The band gap in HSE06 is 3.37 eV, and without phonons nothing is absorbed between the two.", "The transition across r²SCAN+rVV10's least direct gap, at the zone-boundary point k = (0, 0, 1.5), is allowed: its Kane energy 2|p|²/m is 1.10 eV, as a mean over polarisations (0.00 across c and 3.3 along c).", "Some polarisation reaches 1 per μm at 3.56 eV, and at 3.68 eV all of them do, a spread of 0.11 eV. By axis, it is first reached at 3.68 eV across c and 3.56 eV along c.", "Up to 11 eV, the mean ε₂, smoothed by 0.1 eV, has peaks of 5.4 at 3.9 eV, 5.5 at 5.4 eV and 5.8 at 8.8 eV.", "Spin–orbit coupling, which is left out, narrows the least direct gap by 0.09 eV, and may move the onsets by as much.", "The remaining notes are on the crystal's structure and ground state.", "The crystal's relaxation began in space group R3 with 10 atoms in the primitive cell, and ended within 0.03 Å of the higher symmetry of space group R-3."]}, "run_times": {"this_property": ["HSE06 single point with band energies (10 atoms, 3×3×3 k-mesh, bands at 3 k-points): 16 s on 16 vCPUs (AMD EPYC).", "r²SCAN+rVV10 single point with independent-particle optics (10 atoms, 4×4×4 k-mesh, 94 bands, k·p interpolation between the k-points): 58 s on 4 vCPUs (Intel Xeon).", "r²SCAN+rVV10 single point with independent-particle optics (10 atoms, 4×4×4 k-mesh, 1 k-point for the optics, 23 empty bands): 38 s on 4 vCPUs (Intel Xeon).", "Together these used 11 vCPU-minutes."]}}